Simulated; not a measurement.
{"material": "amorphous Zr₄₂Hf₂₄Al₁₈Ta₁₆ oxide", "family": "amorphous high-κ oxides", "design": {"base": "Zr", "second": "Al", "second_percent": 18, "third": "Ta", "third_percent": 16, "fourth": "Hf", "fourth_percent": 24, "nitrogen": 0}, "nominal_atomic_percent": {"Al": 6.02, "Hf": 8.03, "O": 66.56, "Ta": 5.35, "Zr": 14.05}, "method": "The learned potential PET-MAD-S 1.6 cooled 6 melts of about 100 atoms (starting temperature 3800 to 4300 K) at 83 to 95 K/ps, with its pressure corrected to DFT's, to 45% of their starting temperature, and then to 300 K in a few ps. r²SCAN+rVV10 then relaxed each glass's atoms and volume at 0 K. Springs kept the hot anions from pairing. So fast a quench leaves more disorder than a real glass has, and the composition may really crystallise or unmix. VASP then calculated the cells in r²SCAN+rVV10 at one k-point, without spin. A cell counts as relaxed if no force is over 0.15 eV/Å. A learned potential proposes how the ions follow a strain or a field, and directions in which it slides are pinned. That can leave one cell's modulus a fifth too high. The moduli are Voigt's averages, an upper bound. Neighbours are counted within 1.32 times the cation's usual distance to its three nearest anions, and their means are over the cations. The mean bond length averages each kind of bond's median. The formation energy is from the elements' crystals and molecules, whose runs had their own cutoff and k-meshes, with no correction. The electrons' responses are plain r²SCAN's. The spectrum is of independent electrons on a finer mesh, with the empty bands raised by HSE06's shift. Tauc's line is fitted where α is 30,000 to 200,000 per cm, and no gap is given where it ends well below the cells' lowest transitions. The index is at 633 nm, from ε∞ in a finite field, with that spectrum's dispersion.", "check_against_measurements": {"summary": "Against measurements on dense films and bulk glasses of oxides and oxynitrides, this method's mean error, and its root-mean-square error in a change, were: density 1% low and 5% (45 cases); Young's modulus 18% low and 21% (29 cases); index 1% high and 3% (34 cases); dielectric constant κ 3% low and 37% (76 cases); Tauc gap 13% low and 23% (31 cases, and 1 with no value). Over amorphous materials of all sorts, they were 1% high and 2% for 50 bond lengths, and 1% high and 13% for 53 coordination numbers. No formation energy or thermal conductivity was compared.", "properties": {"density": {"bar": "met", "least_change_taken_as_resolved": "12%"}, "Young's modulus": {"bar": "missed, with an error in a change of 21% (23% among films), against a bar of 11% and 64% for predicting no change", "least_change_taken_as_resolved": "26%"}, "refractive index": {"bar": "missed, with an error in a change of 4.1% among films, against a bar of 3.5% and 19% for predicting no change", "least_change_taken_as_resolved": "7%"}, "dielectric constant κ": {"bar": "missed, with an error in a change of 37% (45% among films), against a bar of 15% and 90% for predicting no change", "least_change_taken_as_resolved": "57%"}, "Tauc gap": {"bar": "missed, with an error in a change of 23%, against a bar of 9% and 39% for predicting no change", "least_change_taken_as_resolved": "26%"}, "mean bond length": {"bar": "missed, with an error in a change of 2.7% among films, against a bar of 2% and 22% for predicting no change", "least_change_taken_as_resolved": "4%"}, "mean coordination number": {"bar": "missed, with an error in a change of 13% (15% among films), against a bar of 10% and 69% for predicting no change", "least_change_taken_as_resolved": "17%"}}}, "known_limit": "In the comparison with measurements, five of nine films with much La or Zr had a calculated κ of 1.6 to 1.8 times the measured one, though two of LaLuO₃ had a third too little. So a rise in κ that comes from adding either may not be real.", "density_g_per_cm3": {"mean": 6.678, "standard_error": 0.067, "cells": 6}, "youngs_modulus_gpa": {"mean": 139.655, "standard_error": 7.301, "cells": 5}, "refractive_index": {"mean": 2.085, "standard_error": 0.012, "cells": 4}, "static_dielectric_constant": {"mean": 18.836, "standard_error": 0.576, "cells": 4}, "tauc_gap_ev": {"mean": 5.003, "standard_error": 0.081, "cells": 4}, "mean_coordination": {"mean": 6.155, "standard_error": 0.043, "cells": 6}, "mean_bond_length_angstrom": {"mean": 2.064, "standard_error": 0.004, "cells": 6}, "formation_energy_ev_per_atom": {"mean": -3.493, "standard_error": 0.01, "cells": 6}, "reuss_lower_bound_on_youngs_modulus_gpa": 126.683, "neighbours": {"Al": {"O": {"number": 4.667, "median_distance_angstrom": 1.807}}, "Hf": {"O": {"number": 6.458, "median_distance_angstrom": 2.108}}, "O": {"Al": {"number": 0.422, "median_distance_angstrom": 1.807}, "Hf": {"number": 0.779, "median_distance_angstrom": 2.108}, "Ta": {"number": 0.495, "median_distance_angstrom": 2.007}, "Zr": {"number": 1.397, "median_distance_angstrom": 2.138}}, "Ta": {"O": {"number": 6.156, "median_distance_angstrom": 2.007}}, "Zr": {"O": {"number": 6.619, "median_distance_angstrom": 2.138}}}, "spectrum": {"note": "Near and below the gap it includes the defect states that so fast a quench leaves.", "photon_energy_ev": [4.0, 4.5, 5.0, 5.5, 6.0, 6.5, 7.0, 7.5, 8.0], "epsilon_2": [0.0, 0.0, 0.038, 0.41, 1.494, 2.905, 4.113, 4.757, 4.995]}, "notes_on_the_results": {"remarks": ["Cell 4 gave no elastic constants. They came out unstable, which this method's noise can cause.", "HSE06's highest filled and lowest empty levels at Γ, which may be a defect's, lie 5.02, 5.13, 4.82, 4.78 eV apart in the cells. It puts the six levels on each side of the gap 1.11 eV further apart, on average, than r²SCAN does.", "Tauc's line is fitted to the cells' mean r²SCAN spectrum of independent electrons, raised by that much, where α is 30,000 to 200,000 cm⁻¹. α first reaches 10,000 cm⁻¹ at 5.15 eV and 100,000 cm⁻¹ at 5.80 eV.", "The cells' own indices are 2.105, 2.058, 2.103, 2.074, and those cells' mean density is 6.617 g/cm³."]}, "run_times": ["melt and quench on the learned potential PET-MAD-S 1.6 (with VASP's single points, to correct its pressure), 6 runs (96 to 102 atoms): 5,895 to 7,070 s each on 4 vCPUs (AMD EPYC).", "r²SCAN+rVV10 relaxation in VASP, 6 runs (96 to 102 atoms): 231 to 1,162 s each on 16 vCPUs (AMD EPYC, Intel Xeon).", "r²SCAN response to a field in VASP, 4 runs (96 to 102 atoms): 1,401 to 2,104 s each on 16 vCPUs (AMD EPYC, Intel Xeon).", "r²SCAN+rVV10 force constants in VASP, 4 runs (96 to 102 atoms): 297 to 579 s each on 16 vCPUs (AMD EPYC, Intel Xeon).", "r²SCAN+rVV10 elastic constants in VASP, 5 runs (96 to 102 atoms): 488 to 1,170 s each on 16 vCPUs (AMD EPYC, Intel Xeon).", "HSE06 levels in VASP, 4 runs (96 to 102 atoms): 140 to 292 s each on 16 vCPUs (AMD EPYC, Intel Xeon).", "r²SCAN optical spectrum in VASP, 4 runs (96 to 102 atoms): 431 to 853 s each on 16 vCPUs (AMD EPYC, Intel Xeon).", "r²SCAN+rVV10 elastic constants in VASP, with no result: 878 s on 16 vCPUs (Intel Xeon)."]}